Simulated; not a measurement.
{"material": "amorphous Zr₀.₉La₀.₁O₁.₉₅ on 4H-SiC", "family": "amorphous insulators on GaN and silicon carbide", "design": {"channel": "4H-SiC", "host": "Zr", "guest": "La", "share": 0.1, "nitrogen": 0}, "what": "one periodic stack of amorphous Zr₀.₉La₀.₁O₁.₉₅ and 4H-SiC(0001), with two interfaces", "formula": "La4Zr31C120H24O80Si120", "method": "Quenched from the melt with the learned potential PET-MAD, and partly relaxed in r²SCAN with the channel's inner planes held. The barriers use this stack's line-up, HSE06 edges for the channel, and dielectric-dependent PBE0 edges for the vibrating glass. The channel is two mirrored halves, whose backs are capped with hydrogen and face each other across a gap.", "check_against_measurements": {"summary": "Barriers for holes were compared with 18 photoemission values from three groups, mostly of simple oxides on GaN. A change of insulator within one group's values was 0.63 eV off, against 1.03 eV for predicting no change, but among the metal oxides alone it was hardly better than predicting no change. Barriers for electrons failed the same check (1.6 eV off, no better than no change), and oxynitrides, the interface's own dipole and the other properties are unchecked.", "properties": {"barrier for holes": {"bar": "missed, with an error in a change of 0.63 eV, where 0.5 was allowed and predicting no change gives 1.03", "least_change_taken_as_resolved": "0.65 eV"}}, "failed": {"barrier for electrons": "an error in a change of 1.63 eV, against a bar of 0.50 and 1.60 for predicting no change"}}, "known_limit": "Against 12 measured cases on GaN and SiC, ten of this method's conduction edges were within about 0.8 eV, as often high as low. MgO's was about 3 eV too low, and that of an oxide of Al and Ti 1.5 eV too high. So a change in the barrier for electrons between insulators was no better than predicting none.", "caveats": ["By our own rule, a cell is partly crystallised if its cations' strongest Bragg peak is over half a perfect crystal's. Glassy ones have 0.15 to 0.4 of it, and some lie between.", "The hybrid's gaps of these glasses can miss those of real films by about 2 eV either way. Silica's is 9.9 eV against a measured 8.9 (Afanas'ev and Stesmans, 2000), and MgO's barriers on GaN are 2.3 eV for holes and 0.1 for electrons, against a measured 1.2 and 2.8 (Supardan and colleagues, 2019)."], "quench_ps": 13.8, "partly_crystallised": false, "strongest_bragg_peak_of_the_cations": 0.248, "barriers_ev": {"electrons": 0.172, "holes": 2.256}, "r2scan_gap_at_one_k_point_ev": 2.605, "largest_force_left_ev_angstrom": 0.083, "structure_from_learned_potential": {"lattice_angstrom": [[9.228, 5.328, 0.0], [-9.228, 5.328, 0.0], [0.0, 0.0, 44.653]], "sites_fractional": [["Si", 0.0022, 0.5036, 0.6125], ["Si", 0.1692, 0.8369, 0.6138], ["Si", 0.9993, 0.0045, 0.6141], ["Si", 0.1674, 0.3339, 0.6151], ["Si", 0.3353, 0.6715, 0.6137], ["Si", 0.3331, 0.1693, 0.6152], ["Si", 0.5006, 0.5023, 0.6142], ["Si", 0.6675, 0.8358, 0.6143], ["Si", 0.4979, 0.0018, 0.6152], ["Si", 0.6657, 0.3364, 0.613], ["Si", 0.838, 0.6694, 0.6131], ["Si", 0.8294, 0.1695, 0.6117], ["C", 0.1691, 0.6709, 0.5993], ["C", 0.3341, 0.0039, 0.6004], ["C", 0.1678, 0.1689, 0.6003], ["C", 0.3334, 0.502, 0.6007], ["C", 0.5019, 0.8377, 0.6], ["C", 0.4982, 0.3352, 0.6], ["C", 0.6684, 0.6686, 0.6005], ["C", 0.8322, 0.0021, 0.5995], ["C", 0.6623, 0.1681, 0.5994], ["C", 0.8336, 0.5014, 0.5989], ["C", 0.0023, 0.8377, 0.6002], ["C", 0.0016, 0.3349, 0.6], ["Si", 0.1674, 0.6677, 0.5572], ["Si", 0.3336, 0.0008, 0.5578], ["Si", 0.1671, 0.1671, 0.5578], ["Si", 0.3331, 0.5001, 0.5578], ["Si", 0.5005, 0.8345, 0.5576], ["Si", 0.4992, 0.3333, 0.5575], ["Si", 0.6667, 0.6669, 0.5577], ["Si", 0.8329, 1.0, 0.5573], ["Si", 0.6652, 0.1664, 0.5572], ["Si", 0.8332, 0.5001, 0.557], ["Si", 0.0006, 0.8343, 0.5576], ["Si", 0.0008, 0.3336, 0.5574], ["C", 0.1667, 0.5, 0.5433], ["C", 0.3333, 0.8333, 0.5433], ["C", 0.1667, 1.0, 0.5433], ["C", 0.3333, 0.3333, 0.5433], ["C", 0.5, 0.6667, 0.5433], ["C", 0.5, 0.1667, 0.5433], ["C", 0.6667, 0.5, 0.5433], ["C", 0.8333, 0.8333, 0.5433], ["C", 0.6667, 1.0, 0.5433], ["C", 0.8333, 0.3333, 0.5433], ["C", 0.0, 0.6667, 0.5433], ["C", 0.0, 0.1667, 0.5433], ["Si", 0.1667, 0.5, 0.5009], ["Si", 0.3333, 0.8333, 0.5009], ["Si", 0.1667, 1.0, 0.5009], ["Si", 0.3333, 0.3333, 0.5009], ["Si", 0.5, 0.6667, 0.5009], ["Si", 0.5, 0.1667, 0.5009], ["Si", 0.6667, 0.5, 0.5009], ["Si", 0.8333, 0.8333, 0.5009], ["Si", 0.6667, 1.0, 0.5009], ["Si", 0.8333, 0.3333, 0.5009], ["Si", 0.0, 0.6667, 0.5009], ["Si", 0.0, 0.1667, 0.5009], ["C", 0.1667, 0.6667, 0.4868], ["C", 0.3333, 0.0, 0.4868], ["C", 0.1667, 0.1667, 0.4868], ["C", 0.3333, 0.5, 0.4868], ["C", 0.5, 0.8333, 0.4868], ["C", 0.5, 0.3333, 0.4868], ["C", 0.6667, 0.6667, 0.4868], ["C", 0.8333, 0.0, 0.4868], ["C", 0.6667, 0.1667, 0.4868], ["C", 0.8333, 0.5, 0.4868], ["C", 0.0, 0.8333, 0.4868], ["C", 0.0, 0.3333, 0.4868], ["Si", 0.1667, 0.6667, 0.4445], ["Si", 0.3333, 0.0, 0.4445], ["Si", 0.1667, 0.1667, 0.4445], ["Si", 0.3333, 0.5, 0.4445], ["Si", 0.5, 0.8333, 0.4445], ["Si", 0.5, 0.3333, 0.4445], ["Si", 0.6667, 0.6667, 0.4445], ["Si", 0.8333, 0.0, 0.4445], ["Si", 0.6667, 0.1667, 0.4445], ["Si", 0.8333, 0.5, 0.4445], ["Si", 0.0, 0.8333, 0.4445], ["Si", 0.0, 0.3333, 0.4445], ["C", 1.0, 0.5, 0.4306], ["C", 0.1667, 0.8333, 0.4306], ["C", 0.0, 0.0, 0.4306], ["C", 0.1667, 0.3333, 0.4306], ["C", 0.3333, 0.6667, 0.4306], ["C", 0.3333, 0.1667, 0.4306], ["C", 0.5, 0.5, 0.4306], ["C", 0.6667, 0.8333, 0.4306], ["C", 0.5, 1.0, 0.4306], ["C", 0.6667, 0.3333, 0.4306], ["C", 0.8333, 0.6667, 0.4306], ["C", 0.8333, 0.1667, 0.4306], ["Si", 1.0, 0.5, 0.3882], ["Si", 0.1667, 0.8333, 0.3882], ["Si", 0.0, 0.0, 0.3882], ["Si", 0.1667, 0.3333, 0.3882], ["Si", 0.3333, 0.6667, 0.3882], ["Si", 0.3333, 0.1667, 0.3882], ["Si", 0.5, 0.5, 0.3882], ["Si", 0.6667, 0.8333, 0.3882], ["Si", 0.5, 1.0, 0.3882], ["Si", 0.6667, 0.3333, 0.3882], ["Si", 0.8333, 0.6667, 0.3882], ["Si", 0.8333, 0.1667, 0.3882], ["C", 0.1667, 0.6667, 0.374], ["C", 0.3333, 0.0, 0.374], ["C", 0.1667, 0.1667, 0.374], ["C", 0.3333, 0.5, 0.374], ["C", 0.5, 0.8333, 0.374], ["C", 0.5, 0.3333, 0.374], ["C", 0.6667, 0.6667, 0.374], ["C", 0.8333, 0.0, 0.374], ["C", 0.6667, 0.1667, 0.374], ["C", 0.8333, 0.5, 0.374], ["C", 0.0, 0.8333, 0.374], ["C", 0.0, 0.3333, 0.374], ["H", 0.1667, 0.6667, 0.3501], ["H", 0.3333, 0.0, 0.3501], ["H", 0.1667, 0.1667, 0.3501], ["H", 0.3333, 0.5, 0.3501], ["H", 0.5, 0.8333, 0.3501], ["H", 0.5, 0.3333, 0.3501], ["H", 0.6667, 0.6667, 0.3501], ["H", 0.8333, 0.0, 0.3501], ["H", 0.6667, 0.1667, 0.3501], ["H", 0.8333, 0.5, 0.3501], ["H", 0.0, 0.8333, 0.3501], ["H", 0.0, 0.3333, 0.3501], ["Si", 0.9989, 0.5026, 0.0003], ["Si", 0.1666, 0.8362, 0.9999], ["Si", 0.9991, 0.0029, 0.9975], ["Si", 0.1686, 0.3404, 0.0002], ["Si", 0.3325, 0.6726, 0.0029], ["Si", 0.3292, 0.1729, 0.9993], ["Si", 0.5038, 0.5015, 0.0004], ["Si", 0.6621, 0.8307, 0.0004], ["Si", 0.5043, 0.0044, 1.0], ["Si", 0.6664, 0.3353, 0.0002], ["Si", 0.8348, 0.6713, 0.9977], ["Si", 0.8393, 0.173, 0.0006], ["C", 0.1648, 0.6698, 0.0149], ["C", 0.3344, 0.0049, 0.0127], ["C", 0.1626, 0.1692, 0.0136], ["C", 0.3372, 0.5051, 0.014], ["C", 0.5003, 0.8371, 0.0151], ["C", 0.4986, 0.334, 0.0142], ["C", 0.6689, 0.6682, 0.014], ["C", 0.8321, 0.9995, 0.013], ["C", 0.6695, 0.1703, 0.0141], ["C", 0.833, 0.5041, 0.0134], ["C", 1.0, 0.8372, 0.0125], ["C", 0.0034, 0.3397, 0.0148], ["Si", 0.166, 0.6672, 0.0568], ["Si", 0.3336, 0.0011, 0.0558], ["Si", 0.1654, 0.1665, 0.056], ["Si", 0.3341, 0.5005, 0.0565], ["Si", 0.5004, 0.8344, 0.0569], ["Si", 0.4996, 0.3332, 0.0564], ["Si", 0.6676, 0.6669, 0.0563], ["Si", 0.8335, 0.9996, 0.0558], ["Si", 0.6671, 0.1673, 0.0563], ["Si", 0.8332, 0.501, 0.056], ["Si", 0.9996, 0.8341, 0.0557], ["Si", 0.0006, 0.3345, 0.0566], ["C", 0.1667, 0.5, 0.0704], ["C", 0.3333, 0.8333, 0.0704], ["C", 0.1667, 1.0, 0.0704], ["C", 0.3333, 0.3333, 0.0704], ["C", 0.5, 0.6667, 0.0704], ["C", 0.5, 0.1667, 0.0704], ["C", 0.6667, 0.5, 0.0704], ["C", 0.8333, 0.8333, 0.0704], ["C", 0.6667, 1.0, 0.0704], ["C", 0.8333, 0.3333, 0.0704], ["C", 0.0, 0.6667, 0.0704], ["C", 0.0, 0.1667, 0.0704], ["Si", 0.1667, 0.5, 0.1128], ["Si", 0.3333, 0.8333, 0.1128], ["Si", 0.1667, 1.0, 0.1128], ["Si", 0.3333, 0.3333, 0.1128], ["Si", 0.5, 0.6667, 0.1128], ["Si", 0.5, 0.1667, 0.1128], ["Si", 0.6667, 0.5, 0.1128], ["Si", 0.8333, 0.8333, 0.1128], ["Si", 0.6667, 1.0, 0.1128], ["Si", 0.8333, 0.3333, 0.1128], ["Si", 0.0, 0.6667, 0.1128], ["Si", 0.0, 0.1667, 0.1128], ["C", 0.1667, 0.6667, 0.1269], ["C", 0.3333, 0.0, 0.1269], ["C", 0.1667, 0.1667, 0.1269], ["C", 0.3333, 0.5, 0.1269], ["C", 0.5, 0.8333, 0.1269], ["C", 0.5, 0.3333, 0.1269], ["C", 0.6667, 0.6667, 0.1269], ["C", 0.8333, 0.0, 0.1269], ["C", 0.6667, 0.1667, 0.1269], ["C", 0.8333, 0.5, 0.1269], ["C", 0.0, 0.8333, 0.1269], ["C", 0.0, 0.3333, 0.1269], ["Si", 0.1667, 0.6667, 0.1692], ["Si", 0.3333, 0.0, 0.1692], ["Si", 0.1667, 0.1667, 0.1692], ["Si", 0.3333, 0.5, 0.1692], ["Si", 0.5, 0.8333, 0.1692], ["Si", 0.5, 0.3333, 0.1692], ["Si", 0.6667, 0.6667, 0.1692], ["Si", 0.8333, 0.0, 0.1692], ["Si", 0.6667, 0.1667, 0.1692], ["Si", 0.8333, 0.5, 0.1692], ["Si", 0.0, 0.8333, 0.1692], ["Si", 0.0, 0.3333, 0.1692], ["C", 1.0, 0.5, 0.1831], ["C", 0.1667, 0.8333, 0.1831], ["C", 0.0, 0.0, 0.1831], ["C", 0.1667, 0.3333, 0.1831], ["C", 0.3333, 0.6667, 0.1831], ["C", 0.3333, 0.1667, 0.1831], ["C", 0.5, 0.5, 0.1831], ["C", 0.6667, 0.8333, 0.1831], ["C", 0.5, 1.0, 0.1831], ["C", 0.6667, 0.3333, 0.1831], ["C", 0.8333, 0.6667, 0.1831], ["C", 0.8333, 0.1667, 0.1831], ["Si", 1.0, 0.5, 0.2255], ["Si", 0.1667, 0.8333, 0.2255], ["Si", 0.0, 0.0, 0.2255], ["Si", 0.1667, 0.3333, 0.2255], ["Si", 0.3333, 0.6667, 0.2255], ["Si", 0.3333, 0.1667, 0.2255], ["Si", 0.5, 0.5, 0.2255], ["Si", 0.6667, 0.8333, 0.2255], ["Si", 0.5, 1.0, 0.2255], ["Si", 0.6667, 0.3333, 0.2255], ["Si", 0.8333, 0.6667, 0.2255], ["Si", 0.8333, 0.1667, 0.2255], ["C", 0.1667, 0.6667, 0.2397], ["C", 0.3333, 0.0, 0.2397], ["C", 0.1667, 0.1667, 0.2397], ["C", 0.3333, 0.5, 0.2397], ["C", 0.5, 0.8333, 0.2397], ["C", 0.5, 0.3333, 0.2397], ["C", 0.6667, 0.6667, 0.2397], ["C", 0.8333, 0.0, 0.2397], ["C", 0.6667, 0.1667, 0.2397], ["C", 0.8333, 0.5, 0.2397], ["C", 0.0, 0.8333, 0.2397], ["C", 0.0, 0.3333, 0.2397], ["H", 0.1667, 0.6667, 0.2636], ["H", 0.3333, 0.0, 0.2636], ["H", 0.1667, 0.1667, 0.2636], ["H", 0.3333, 0.5, 0.2636], ["H", 0.5, 0.8333, 0.2636], ["H", 0.5, 0.3333, 0.2636], ["H", 0.6667, 0.6667, 0.2636], ["H", 0.8333, 0.0, 0.2636], ["H", 0.6667, 0.1667, 0.2636], ["H", 0.8333, 0.5, 0.2636], ["H", 0.0, 0.8333, 0.2636], ["H", 0.0, 0.3333, 0.2636], ["Zr", 0.6446, 0.7417, 0.8759], ["O", 0.5407, 0.8073, 0.9074], ["O", 0.6639, 0.3399, 0.6498], ["O", 0.1746, 0.8393, 0.651], ["Zr", 0.1147, 0.2013, 0.9313], ["O", 0.3327, 0.1691, 0.6529], ["O", 0.205, 0.9939, 0.8299], ["O", 0.5235, 0.4041, 0.706], ["Zr", 0.9789, 0.8338, 0.9193], ["Zr", 0.3291, 0.0131, 0.6834], ["Zr", 0.5784, 0.2192, 0.8629], ["O", 0.6711, 0.4019, 0.7793], ["O", 0.2904, 0.1643, 0.7125], ["La", 0.5086, 0.493, 0.8158], ["Zr", 0.8762, 0.5808, 0.7804], ["O", 0.9483, 0.1687, 0.9067], ["O", 0.1196, 0.6204, 0.8662], ["O", 0.2542, 0.4153, 0.8263], ["Zr", 0.6878, 0.5513, 0.6811], ["O", 0.9373, 0.2987, 0.6961], ["O", 0.4273, 0.5928, 0.7019], ["O", 0.6353, 0.8106, 0.9639], ["O", 0.8713, 0.5998, 0.9076], ["O", 0.1967, 0.8176, 0.9094], ["Zr", 0.4279, 0.6176, 0.7495], ["O", 0.789, 0.7122, 0.7772], ["O", 0.8263, 0.8654, 0.9043], ["O", 0.9716, 0.6751, 0.8196], ["O", 0.7534, 0.3874, 0.8435], ["O", 0.5151, 0.0057, 0.9634], ["O", 0.6614, 0.3408, 0.9638], ["O", 0.5539, 0.104, 0.821], ["Zr", 0.8719, 0.1426, 0.8626], ["O", 0.5377, 0.1588, 0.7076], ["O", 0.1736, 0.3253, 0.7158], ["O", 0.6876, 0.1214, 0.881], ["O", 0.8153, 0.1727, 0.6482], ["O", 0.5163, 0.5062, 0.9633], ["O", 0.5115, 0.6979, 0.7923], ["Zr", 0.7246, 0.2316, 0.7903], ["O", 0.4018, 0.8648, 0.767], ["Zr", 0.8093, 0.8466, 0.7426], ["Zr", 0.2105, 0.7566, 0.7404], ["Zr", 0.5452, 0.8788, 0.8123], ["O", 0.4019, 0.8745, 0.7086], ["O", 0.039, 0.1062, 0.8474], ["O", 0.9414, 0.4245, 0.7905], ["Zr", 0.33, 0.9951, 0.7933], ["O", 0.9588, 0.0206, 0.7162], ["O", 0.3489, 0.6855, 0.6502], ["O", 0.3452, 0.8423, 0.8264], ["Zr", 0.4702, 0.6466, 0.9367], ["O", 0.3147, 0.1814, 0.9628], ["O", 0.8186, 0.4745, 0.6954], ["Zr", 0.5893, 0.0156, 0.7375], ["O", 0.6763, 0.0106, 0.7791], ["O", 0.1517, 0.0514, 0.9084], ["O", 0.7314, 0.6444, 0.8497], ["O", 0.4469, 0.6357, 0.8557], ["Zr", 0.2343, 0.4962, 0.8693], ["O", 0.0212, 0.3552, 0.8564], ["La", 0.9398, 0.8862, 0.8196], ["Zr", 0.022, 0.4072, 0.7351], ["O", 0.7846, 0.2427, 0.7447], ["O", 0.4326, 0.2886, 0.8467], ["O", 0.0151, 0.8172, 0.8709], ["O", 0.607, 0.8175, 0.7343], ["O", 0.8498, 0.6669, 0.65], ["O", 0.663, 0.8323, 0.6513], ["O", 0.8588, 0.1833, 0.9651], ["Zr", 0.8934, 0.5827, 0.8605], ["O", 0.166, 0.8287, 0.9629], ["O", 0.0023, 0.0058, 0.9596], ["O", 0.9723, 0.9908, 0.7718], ["O", 0.2991, 0.1644, 0.7723], ["O", 0.9865, 0.5919, 0.7447], ["O", 0.9893, 0.0171, 0.6504], ["Zr", 0.1301, 0.1483, 0.7458], ["O", 0.1362, 0.5902, 0.7045], ["O", 0.2374, 0.3202, 0.8913], ["O", 0.2679, 0.5698, 0.9137], ["O", 0.7049, 0.0333, 0.6971], ["Zr", 0.0271, 0.6555, 0.68], ["O", 0.0068, 0.5135, 0.9635], ["Zr", 0.2182, 0.8428, 0.8613], ["O", 0.8341, 0.6748, 0.9604], ["Zr", 0.162, 0.6531, 0.9373], ["O", 0.3283, 0.681, 0.9656], ["O", 0.5767, 0.5772, 0.9086], ["O", 0.1501, 0.8514, 0.7725], ["Zr", 0.5002, 0.7907, 0.6803], ["O", 0.2254, 0.5715, 0.7565], ["Zr", 0.6754, 0.4823, 0.9324], ["Zr", 0.2357, 0.1567, 0.8647], ["O", 0.3673, 0.0513, 0.877], ["O", 0.1511, 0.8541, 0.7064], ["Zr", 0.4823, 0.2838, 0.7445], ["O", 0.5834, 0.3061, 0.9049], ["O", 0.8532, 0.1791, 0.8176], ["O", 0.1762, 0.35, 0.9636], ["O", 0.1733, 0.3252, 0.6522], ["La", 0.3793, 0.0609, 0.9309], ["Zr", 0.3255, 0.3598, 0.6849], ["Zr", 0.0551, 0.3407, 0.8091], ["O", 0.4866, 0.9988, 0.6527], ["La", 0.7175, 0.0245, 0.9311], ["O", 0.4466, 0.4495, 0.7613], ["Zr", 0.9218, 0.1113, 0.6801], ["Zr", 0.7312, 0.2551, 0.6833], ["O", 0.7875, 0.7113, 0.7102], ["O", 0.5035, 0.4975, 0.6515], ["O", 0.7115, 0.9115, 0.8436], ["O", 0.0095, 0.5176, 0.6484], ["O", 0.0689, 0.2796, 0.7671], ["O", 0.5171, 0.1324, 0.7652]]}, "structure_after_r2scan": {"lattice_angstrom": [[9.228, 5.328, 0.0], [-9.228, 5.328, 0.0], [0.0, 0.0, 44.653]], "sites_fractional": [["Si", 0.0023, 0.5003, 0.6121], ["Si", 0.1689, 0.8336, 0.614], ["Si", 0.999, 0.0021, 0.6144], ["Si", 0.1679, 0.3321, 0.6145], ["Si", 0.3353, 0.669, 0.614], ["Si", 0.3323, 0.166, 0.615], ["Si", 0.5001, 0.4982, 0.6141], ["Si", 0.6659, 0.8313, 0.6145], ["Si", 0.4997, 0.0018, 0.6152], ["Si", 0.6662, 0.3338, 0.6128], ["Si", 0.8375, 0.6662, 0.6136], ["Si", 0.8315, 0.1658, 0.6122], ["C", 0.1692, 0.6683, 0.5993], ["C", 0.3339, 0.0011, 0.6005], ["C", 0.1674, 0.1661, 0.6001], ["C", 0.3342, 0.5006, 0.6006], ["C", 0.5016, 0.8359, 0.6003], ["C", 0.4982, 0.3319, 0.5999], ["C", 0.6682, 0.6654, 0.6006], ["C", 0.8317, 0.9982, 0.5997], ["C", 0.6651, 0.1665, 0.5996], ["C", 0.834, 0.4994, 0.599], ["C", 0.0019, 0.8352, 0.6006], ["C", 0.0015, 0.3322, 0.5997], ["Si", 0.1675, 0.6673, 0.5573], ["Si", 0.3334, 0.0003, 0.5578], ["Si", 0.1669, 0.1664, 0.5577], ["Si", 0.3334, 0.5, 0.5578], ["Si", 0.5004, 0.8342, 0.5578], ["Si", 0.4991, 0.3327, 0.5575], ["Si", 0.6668, 0.6663, 0.5578], ["Si", 0.8327, 0.9992, 0.5575], ["Si", 0.6658, 0.1661, 0.5573], ["Si", 0.8332, 0.4998, 0.5571], ["Si", 0.0004, 0.8338, 0.5578], ["Si", 0.0006, 0.333, 0.5574], ["C", 0.1667, 0.5, 0.5433], ["C", 0.3333, 0.8333, 0.5433], ["C", 0.1667, 1.0, 0.5433], ["C", 0.3333, 0.3333, 0.5433], ["C", 0.5, 0.6667, 0.5433], ["C", 0.5, 0.1667, 0.5433], ["C", 0.6667, 0.5, 0.5433], ["C", 0.8333, 0.8333, 0.5433], ["C", 0.6667, 1.0, 0.5433], ["C", 0.8333, 0.3333, 0.5433], ["C", 0.0, 0.6667, 0.5433], ["C", 0.0, 0.1667, 0.5433], ["Si", 0.1667, 0.5, 0.5009], ["Si", 0.3333, 0.8333, 0.5009], ["Si", 0.1667, 1.0, 0.5009], ["Si", 0.3333, 0.3333, 0.5009], ["Si", 0.5, 0.6667, 0.5009], ["Si", 0.5, 0.1667, 0.5009], ["Si", 0.6667, 0.5, 0.5009], ["Si", 0.8333, 0.8333, 0.5009], ["Si", 0.6667, 1.0, 0.5009], ["Si", 0.8333, 0.3333, 0.5009], ["Si", 0.0, 0.6667, 0.5009], ["Si", 0.0, 0.1667, 0.5009], ["C", 0.1667, 0.6667, 0.4868], ["C", 0.3333, 0.0, 0.4868], ["C", 0.1667, 0.1667, 0.4868], ["C", 0.3333, 0.5, 0.4868], ["C", 0.5, 0.8333, 0.4868], ["C", 0.5, 0.3333, 0.4868], ["C", 0.6667, 0.6667, 0.4868], ["C", 0.8333, 0.0, 0.4868], ["C", 0.6667, 0.1667, 0.4868], ["C", 0.8333, 0.5, 0.4868], ["C", 0.0, 0.8333, 0.4868], ["C", 0.0, 0.3333, 0.4868], ["Si", 0.1667, 0.6667, 0.4445], ["Si", 0.3333, 0.0, 0.4445], ["Si", 0.1667, 0.1667, 0.4445], ["Si", 0.3333, 0.5, 0.4445], ["Si", 0.5, 0.8333, 0.4445], ["Si", 0.5, 0.3333, 0.4445], ["Si", 0.6667, 0.6667, 0.4445], ["Si", 0.8333, 0.0, 0.4445], ["Si", 0.6667, 0.1667, 0.4445], ["Si", 0.8333, 0.5, 0.4445], ["Si", 0.0, 0.8333, 0.4445], ["Si", 0.0, 0.3333, 0.4445], ["C", 1.0, 0.5, 0.4306], ["C", 0.1667, 0.8333, 0.4306], ["C", 0.0, 0.0, 0.4306], ["C", 0.1667, 0.3333, 0.4306], ["C", 0.3333, 0.6667, 0.4306], ["C", 0.3333, 0.1667, 0.4306], ["C", 0.5, 0.5, 0.4306], ["C", 0.6667, 0.8333, 0.4306], ["C", 0.5, 1.0, 0.4306], ["C", 0.6667, 0.3333, 0.4306], ["C", 0.8333, 0.6667, 0.4306], ["C", 0.8333, 0.1667, 0.4306], ["Si", 1.0, 0.5, 0.3882], ["Si", 0.1667, 0.8333, 0.3882], ["Si", 0.0, 0.0, 0.3882], ["Si", 0.1667, 0.3333, 0.3882], ["Si", 0.3333, 0.6667, 0.3882], ["Si", 0.3333, 0.1667, 0.3882], ["Si", 0.5, 0.5, 0.3882], ["Si", 0.6667, 0.8333, 0.3882], ["Si", 0.5, 1.0, 0.3882], ["Si", 0.6667, 0.3333, 0.3882], ["Si", 0.8333, 0.6667, 0.3882], ["Si", 0.8333, 0.1667, 0.3882], ["C", 0.1667, 0.6667, 0.374], ["C", 0.3333, 0.0, 0.374], ["C", 0.1667, 0.1667, 0.374], ["C", 0.3333, 0.5, 0.374], ["C", 0.5, 0.8333, 0.374], ["C", 0.5, 0.3333, 0.374], ["C", 0.6667, 0.6667, 0.374], ["C", 0.8333, 0.0, 0.374], ["C", 0.6667, 0.1667, 0.374], ["C", 0.8333, 0.5, 0.374], ["C", 0.0, 0.8333, 0.374], ["C", 0.0, 0.3333, 0.374], ["H", 0.1667, 0.6667, 0.3501], ["H", 0.3333, 0.0, 0.3501], ["H", 0.1667, 0.1667, 0.3501], ["H", 0.3333, 0.5, 0.3501], ["H", 0.5, 0.8333, 0.3501], ["H", 0.5, 0.3333, 0.3501], ["H", 0.6667, 0.6667, 0.3501], ["H", 0.8333, 0.0, 0.3501], ["H", 0.6667, 0.1667, 0.3501], ["H", 0.8333, 0.5, 0.3501], ["H", 0.0, 0.8333, 0.3501], ["H", 0.0, 0.3333, 0.3501], ["Si", 0.9978, 0.4984, 0.0002], ["Si", 0.1631, 0.8311, 0.9986], ["Si", 0.9976, 0.0002, 0.9975], ["Si", 0.1661, 0.3353, 0.0002], ["Si", 0.3311, 0.6685, 0.0022], ["Si", 0.3281, 0.169, 0.9988], ["Si", 0.5025, 0.4978, 0.0007], ["Si", 0.6606, 0.8263, 0.0009], ["Si", 0.505, 0.0001, 0.9998], ["Si", 0.6639, 0.3307, 0.0006], ["Si", 0.8331, 0.6669, 0.9979], ["Si", 0.8351, 0.1711, 0.0006], ["C", 0.164, 0.667, 0.0143], ["C", 0.333, 0.0005, 0.0116], ["C", 0.1623, 0.1658, 0.0135], ["C", 0.3351, 0.5013, 0.0137], ["C", 0.4986, 0.8327, 0.015], ["C", 0.4965, 0.3302, 0.0143], ["C", 0.6679, 0.6647, 0.0143], ["C", 0.8306, 0.9976, 0.0126], ["C", 0.6668, 0.167, 0.0146], ["C", 0.8318, 0.5001, 0.0133], ["C", 0.9987, 0.8343, 0.0123], ["C", 0.0016, 0.3357, 0.0147], ["Si", 0.1659, 0.6668, 0.0565], ["Si", 0.3332, 0.0002, 0.0554], ["Si", 0.1654, 0.166, 0.056], ["Si", 0.3337, 0.5, 0.0564], ["Si", 0.4999, 0.8335, 0.0568], ["Si", 0.499, 0.3324, 0.0564], ["Si", 0.6674, 0.6662, 0.0564], ["Si", 0.8331, 0.9993, 0.0557], ["Si", 0.6665, 0.1667, 0.0565], ["Si", 0.833, 0.5002, 0.0559], ["Si", 0.9995, 0.8335, 0.0555], ["Si", 0.0003, 0.3339, 0.0565], ["C", 0.1667, 0.5, 0.0704], ["C", 0.3333, 0.8333, 0.0704], ["C", 0.1667, 1.0, 0.0704], ["C", 0.3333, 0.3333, 0.0704], ["C", 0.5, 0.6667, 0.0704], ["C", 0.5, 0.1667, 0.0704], ["C", 0.6667, 0.5, 0.0704], ["C", 0.8333, 0.8333, 0.0704], ["C", 0.6667, 1.0, 0.0704], ["C", 0.8333, 0.3333, 0.0704], ["C", 0.0, 0.6667, 0.0704], ["C", 0.0, 0.1667, 0.0704], ["Si", 0.1667, 0.5, 0.1128], ["Si", 0.3333, 0.8333, 0.1128], ["Si", 0.1667, 1.0, 0.1128], ["Si", 0.3333, 0.3333, 0.1128], ["Si", 0.5, 0.6667, 0.1128], ["Si", 0.5, 0.1667, 0.1128], ["Si", 0.6667, 0.5, 0.1128], ["Si", 0.8333, 0.8333, 0.1128], ["Si", 0.6667, 1.0, 0.1128], ["Si", 0.8333, 0.3333, 0.1128], ["Si", 0.0, 0.6667, 0.1128], ["Si", 0.0, 0.1667, 0.1128], ["C", 0.1667, 0.6667, 0.1269], ["C", 0.3333, 0.0, 0.1269], ["C", 0.1667, 0.1667, 0.1269], ["C", 0.3333, 0.5, 0.1269], ["C", 0.5, 0.8333, 0.1269], ["C", 0.5, 0.3333, 0.1269], ["C", 0.6667, 0.6667, 0.1269], ["C", 0.8333, 0.0, 0.1269], ["C", 0.6667, 0.1667, 0.1269], ["C", 0.8333, 0.5, 0.1269], ["C", 0.0, 0.8333, 0.1269], ["C", 0.0, 0.3333, 0.1269], ["Si", 0.1667, 0.6667, 0.1692], ["Si", 0.3333, 0.0, 0.1692], ["Si", 0.1667, 0.1667, 0.1692], ["Si", 0.3333, 0.5, 0.1692], ["Si", 0.5, 0.8333, 0.1692], ["Si", 0.5, 0.3333, 0.1692], ["Si", 0.6667, 0.6667, 0.1692], ["Si", 0.8333, 0.0, 0.1692], ["Si", 0.6667, 0.1667, 0.1692], ["Si", 0.8333, 0.5, 0.1692], ["Si", 0.0, 0.8333, 0.1692], ["Si", 0.0, 0.3333, 0.1692], ["C", 1.0, 0.5, 0.1831], ["C", 0.1667, 0.8333, 0.1831], ["C", 0.0, 0.0, 0.1831], ["C", 0.1667, 0.3333, 0.1831], ["C", 0.3333, 0.6667, 0.1831], ["C", 0.3333, 0.1667, 0.1831], ["C", 0.5, 0.5, 0.1831], ["C", 0.6667, 0.8333, 0.1831], ["C", 0.5, 1.0, 0.1831], ["C", 0.6667, 0.3333, 0.1831], ["C", 0.8333, 0.6667, 0.1831], ["C", 0.8333, 0.1667, 0.1831], ["Si", 1.0, 0.5, 0.2255], ["Si", 0.1667, 0.8333, 0.2255], ["Si", 0.0, 0.0, 0.2255], ["Si", 0.1667, 0.3333, 0.2255], ["Si", 0.3333, 0.6667, 0.2255], ["Si", 0.3333, 0.1667, 0.2255], ["Si", 0.5, 0.5, 0.2255], ["Si", 0.6667, 0.8333, 0.2255], ["Si", 0.5, 1.0, 0.2255], ["Si", 0.6667, 0.3333, 0.2255], ["Si", 0.8333, 0.6667, 0.2255], ["Si", 0.8333, 0.1667, 0.2255], ["C", 0.1667, 0.6667, 0.2397], ["C", 0.3333, 0.0, 0.2397], ["C", 0.1667, 0.1667, 0.2397], ["C", 0.3333, 0.5, 0.2397], ["C", 0.5, 0.8333, 0.2397], ["C", 0.5, 0.3333, 0.2397], ["C", 0.6667, 0.6667, 0.2397], ["C", 0.8333, 0.0, 0.2397], ["C", 0.6667, 0.1667, 0.2397], ["C", 0.8333, 0.5, 0.2397], ["C", 0.0, 0.8333, 0.2397], ["C", 0.0, 0.3333, 0.2397], ["H", 0.1667, 0.6667, 0.2636], ["H", 0.3333, 0.0, 0.2636], ["H", 0.1667, 0.1667, 0.2636], ["H", 0.3333, 0.5, 0.2636], ["H", 0.5, 0.8333, 0.2636], ["H", 0.5, 0.3333, 0.2636], ["H", 0.6667, 0.6667, 0.2636], ["H", 0.8333, 0.0, 0.2636], ["H", 0.6667, 0.1667, 0.2636], ["H", 0.8333, 0.5, 0.2636], ["H", 0.0, 0.8333, 0.2636], ["H", 0.0, 0.3333, 0.2636], ["Zr", 0.654, 0.7255, 0.8767], ["O", 0.5516, 0.7961, 0.9071], ["O", 0.6629, 0.3346, 0.6496], ["O", 0.1749, 0.8333, 0.6512], ["Zr", 0.1379, 0.1959, 0.9315], ["O", 0.3298, 0.1641, 0.653], ["O", 0.2147, 0.9732, 0.8303], ["O", 0.5167, 0.381, 0.7053], ["Zr", 0.9919, 0.8224, 0.9206], ["Zr", 0.3285, 0.9973, 0.6834], ["Zr", 0.5914, 0.2024, 0.8636], ["O", 0.674, 0.3801, 0.7806], ["O", 0.291, 0.14, 0.7124], ["La", 0.5219, 0.4772, 0.8153], ["Zr", 0.8789, 0.5581, 0.7823], ["O", 0.9669, 0.1561, 0.9066], ["O", 0.1272, 0.6013, 0.868], ["O", 0.2662, 0.402, 0.8254], ["Zr", 0.6826, 0.5294, 0.6808], ["O", 0.9267, 0.2921, 0.6968], ["O", 0.415, 0.5646, 0.7026], ["O", 0.6357, 0.8015, 0.9644], ["O", 0.8889, 0.5872, 0.9095], ["O", 0.2183, 0.8077, 0.9095], ["Zr", 0.427, 0.5974, 0.7501], ["O", 0.7906, 0.6882, 0.7789], ["O", 0.8373, 0.8501, 0.9046], ["O", 0.9796, 0.6542, 0.821], ["O", 0.7648, 0.3698, 0.843], ["O", 0.5213, 0.9971, 0.9633], ["O", 0.6545, 0.3298, 0.9641], ["O", 0.563, 0.0788, 0.8223], ["Zr", 0.8869, 0.1266, 0.863], ["O", 0.5396, 0.144, 0.7089], ["O", 0.1401, 0.2646, 0.7094], ["O", 0.7047, 0.1096, 0.8816], ["O", 0.8227, 0.1634, 0.6488], ["O", 0.5153, 0.4984, 0.9636], ["O", 0.5196, 0.6811, 0.7918], ["Zr", 0.7285, 0.209, 0.7915], ["O", 0.3997, 0.8421, 0.7655], ["Zr", 0.8027, 0.821, 0.7435], ["Zr", 0.2087, 0.736, 0.7398], ["Zr", 0.5534, 0.8577, 0.8143], ["O", 0.4019, 0.8595, 0.7072], ["O", 0.0538, 0.0914, 0.8465], ["O", 0.9494, 0.4024, 0.7898], ["Zr", 0.333, 0.9697, 0.793], ["O", 0.946, 0.9896, 0.7164], ["O", 0.3475, 0.6809, 0.6506], ["O", 0.3506, 0.818, 0.8266], ["Zr", 0.4749, 0.6382, 0.9372], ["O", 0.3124, 0.1742, 0.9619], ["O", 0.8149, 0.4581, 0.695], ["Zr", 0.5924, 0.9988, 0.7374], ["O", 0.6754, 0.9846, 0.7796], ["O", 0.1628, 0.036, 0.9086], ["O", 0.741, 0.6258, 0.8509], ["O", 0.4594, 0.6261, 0.8548], ["Zr", 0.2458, 0.4813, 0.8686], ["O", 0.0347, 0.3373, 0.8556], ["La", 0.949, 0.8666, 0.82], ["Zr", 0.0131, 0.3886, 0.736], ["O", 0.788, 0.2194, 0.7469], ["O", 0.4439, 0.2702, 0.8456], ["O", 0.0265, 0.7989, 0.8718], ["O", 0.6019, 0.796, 0.7327], ["O", 0.8472, 0.6589, 0.6506], ["O", 0.6552, 0.8184, 0.6513], ["O", 0.8452, 0.1846, 0.965], ["Zr", 0.9006, 0.5646, 0.8618], ["O", 0.1553, 0.8182, 0.9612], ["O", 0.0004, 0.0039, 0.9595], ["O", 0.9726, 0.9659, 0.7719], ["O", 0.2977, 0.1362, 0.7713], ["O", 0.9825, 0.5708, 0.7455], ["O", 0.9914, 0.0147, 0.6508], ["Zr", 0.124, 0.1173, 0.7449], ["O", 0.1296, 0.5732, 0.7048], ["O", 0.2547, 0.307, 0.8904], ["O", 0.2732, 0.5502, 0.9136], ["O", 0.7095, 0.0257, 0.6979], ["Zr", 0.0226, 0.6418, 0.6799], ["O", 0.007, 0.507, 0.9634], ["Zr", 0.2283, 0.8246, 0.8621], ["O", 0.8322, 0.6662, 0.9605], ["Zr", 0.1606, 0.6331, 0.9355], ["O", 0.3275, 0.6727, 0.9647], ["O", 0.5813, 0.5633, 0.9093], ["O", 0.1498, 0.8274, 0.7732], ["Zr", 0.4975, 0.765, 0.6816], ["O", 0.2239, 0.5492, 0.7553], ["Zr", 0.6847, 0.4744, 0.9328], ["Zr", 0.2495, 0.1404, 0.8643], ["O", 0.3801, 0.0369, 0.8772], ["O", 0.1501, 0.837, 0.707], ["Zr", 0.4805, 0.2604, 0.7445], ["O", 0.5981, 0.2985, 0.9041], ["O", 0.864, 0.1582, 0.8173], ["O", 0.1712, 0.3391, 0.9634], ["O", 0.1749, 0.3228, 0.6513], ["La", 0.3908, 0.0525, 0.9316], ["Zr", 0.3217, 0.334, 0.6829], ["Zr", 0.065, 0.3187, 0.808], ["O", 0.4945, 0.0102, 0.6525], ["La", 0.7394, 0.0123, 0.9321], ["O", 0.4455, 0.4272, 0.7609], ["Zr", 0.9411, 0.1158, 0.6823], ["Zr", 0.7236, 0.233, 0.6816], ["O", 0.7772, 0.6835, 0.7119], ["O", 0.5007, 0.4878, 0.6514], ["O", 0.7255, 0.8947, 0.8441], ["O", 0.0095, 0.5101, 0.6481], ["O", 0.0799, 0.2622, 0.7651], ["O", 0.5202, 0.1124, 0.7663]]}, "definitions": "The barrier for holes is the channel's valence edge less the insulator's, and that for electrons is the insulator's conduction edge less the channel's. By our own rule, the glass's valence edge passes over one filled level for every 20 anions, which in oxides usually puts it 0.2 to 0.7 eV under the highest, and with nitrogen can put it further. Its conduction edge passes over up to as many empty levels that are spread over fewer than ten atoms.", "run_times": ["r²SCAN and HSE06 on the channel's crystal (8 atoms): 8 s on 16 vCPUs (Intel Xeon).", "melt, quench and vibrations of the glass with PET-MAD, 6 runs (103 atoms): 1,222 to 3,414 s each on 4 vCPUs (AMD EPYC, Intel Xeon).", "r²SCAN relaxation of the glass in the DFT code, 6 runs (103 atoms): 112 to 885 s each on 16 vCPUs (AMD EPYC, Intel Xeon).", "levels of the glass in the DFT code, once with HSE06 and twice with dielectric-dependent PBE0, 6 runs (103 atoms): 249 to 346 s each on 16 vCPUs (AMD EPYC, Intel Xeon).", "melt and quench of the insulator on the channel with PET-MAD, 10 runs (283 atoms): 1,343 to 1,985 s each on 16 vCPUs (AMD EPYC).", "r²SCAN relaxation of the stack in the DFT code, 10 runs (379 atoms): 257 to 617 s each on 16 vCPUs (Intel Xeon)."]}